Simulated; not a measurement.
{"formula": "TiO2", "space_group": "P4_2/mnm", "property": "the elastic constants, and the bulk, shear and Young's moduli", "method": {"name": "small strains, starting from the crystal as relaxed in PBEsol", "program": "our DFT code", "run_in": "PBEsol", "as_run": ["Our DFT code strained the relaxed crystal, in PBEsol."], "in_general": "The cell is strained slightly along each independent direction, its atoms are relaxed, and the elastic constants are read from the stresses, in the ground state's own method and magnetic order. The moduli are Hill's means for a dense polycrystal at 0 K. They say how a perfect crystal gives at first, and nothing of when it yields or breaks. Our DFT code, VASP or ABINIT gives the forces and stresses, and our own scripts fit the constants to them. Outside our DFT code they also relax the atoms, and they correct VASP's stress for its cutoff."}, "notes": ["Our DFT code strained the relaxed crystal, in PBEsol."], "caution": "Some of these results are doubtful; see the notes after them.", "structure": {"cell": {"a": 4.591, "c": 2.939}, "sites": [["Ti", "2a", 0, 0, 0], ["O", "4f", 0.3044, 0.3044, 0]], "relaxed_in": "PBEsol", "starting_structure": "a measured one from the Crystallography Open Database"}, "values": {"bulk_modulus_in_GPa": 228, "shear_modulus_in_GPa": 112, "Young's_modulus_in_GPa": 288}, "notes_on_the_results": {"notes": ["Elastic constants in GPa (atoms relaxed under strains of about 1%, x along a and y in the plane of a and b): C₁₁ = 278, C₁₂ = 195, C₁₃ = 162, C₃₃ = 500, C₄₄ = 120, C₆₆ = 229.", "A polycrystal, by Hill's mean: bulk modulus 228 GPa, shear modulus 112 GPa, Young's modulus 288 GPa, Poisson's ratio 0.29. The crystal is so anisotropic that the mean is only a rough guide, since Reuss's and Voigt's bounds put the shear modulus between 94.4 and 129 GPa."]}, "run_times": {"this_calculation": ["Our DFT code, PBEsol relaxation in a fixed cell for the elastic constants, 5 runs (6 atoms, 300 k-points): from 2 s (1 step) to 8 s (5 steps) on 4 vCPUs, summing to 26 s."]}}